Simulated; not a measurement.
{"formula": "Rb4Ge(P2Se6)2", "space_group": "Pca2_1", "property": "the gap and the moments in a hybrid functional", "method": {"name": "a hybrid functional, starting from the crystal as relaxed in r²SCAN+rVV10", "program": "dft", "settings": {"hybrid": "r2SCANh"}, "run_in": "r²SCANh", "as_run": ["The DFT code calculated the crystal as relaxed in r²SCAN+rVV10, with no atom moved, in r²SCANh, which has 10% exact exchange at every range, with the rest of exchange and correlation from r²SCAN."], "in_general": "Bands and any moments are made self-consistent in the hybrid from the ground state's magnetic order, with atoms held and without spin–orbit coupling. The less a crystal screens, the more exact exchange it needs. In our tests against 125 nonmagnetic solids' measured gaps, HSE06 was mostly nearer where PBE0 gave under 5 eV, which averaged 0.5 too wide. PBE0 was nearer above. Beyond 6.5 eV both fell short. The DFT code gives the levels and the moments, and our own scripts find the band edges among them."}, "notes": ["The DFT code calculated the crystal as relaxed in r²SCAN+rVV10, with no atom moved, in r²SCANh, which has 10% exact exchange at every range, with the rest of exchange and correlation from r²SCAN."], "values": {"band_gap_by_r²SCANh_in_eV": 2.25}, "structure": {"cell": {"a": 14.108, "b": 7.304, "c": 24.288}, "sites": [["Rb", "4a", 0.0272, 0.2055, 0], ["Rb", "4a", 0.1218, 0.3158, 0.4004], ["Rb", "4a", 0.1632, 0.6947, 0.1292], ["Rb", "4a", 0.1789, 0.6843, 0.7735], ["Ge", "4a", 0.0829, 0.1524, 0.6938], ["P", "4a", 0.0486, 0.7529, 0.3063], ["P", "4a", 0.0981, 0.1924, 0.8422], ["P", "4a", 0.1094, 0.3597, 0.5617], ["P", "4a", 0.2139, 0.1284, 0.5757], ["Se", "4a", 0.0153, 0.7312, 0.0193], ["Se", "4a", 0.0547, 0.9685, 0.237], ["Se", "4a", 0.0598, 0.4866, 0.2687], ["Se", "4a", 0.0701, 0.4455, 0.6505], ["Se", "4a", 0.0951, 0.9327, 0.8819], ["Se", "4a", 0.1164, 0.9285, 0.6259], ["Se", "4a", 0.1347, 0.4289, 0.8898], ["Se", "4a", 0.1489, 0.8207, 0.3684], ["Se", "4a", 0.1721, 0.2138, 0.1284], ["Se", "4a", 0.1872, 0.5803, 0.5251], ["Se", "4a", 0.1975, 0.1891, 0.7648], ["Se", "4a", 0.246, 0.0159, 0.4974]], "relaxed_in": "r²SCAN+rVV10", "starting_structure": "a measured one from the Crystallography Open Database"}, "notes_on_the_results": {"notes": ["Band gap (r²SCANh): 2.25 eV, direct, at a point near k = (0, 0.25, 0). The valence bands are as high at Γ, to within 0.01 eV. r²SCAN+rVV10's own gap is 1.68 eV, and direct. Here k is in the reciprocal axes of the conventional cell."]}, "run_times": {"this_calculation": ["r²SCANh single point with band energies (84 atoms, 4 k-points, bands at 3 k-points): 8.3 min on 32 vCPUs (AMD EPYC)."]}}